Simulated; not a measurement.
{"material": "amorphous In₇₁Ga₁₆Mg₁₃ oxide", "nominal_atomic_percent": {"Ga": 6.57, "In": 29.16, "Mg": 5.34, "O": 58.93}, "how_its_cells_were_made": "The learned potential PET-MAD-S 1.6 cooled 6 melts of about 101 atoms (starting temperature 3000 to 4000 K) at 69 to 230 K/ps, with its pressure corrected to DFT's, to 45% of their starting temperature, and then to 300 K in a few ps. VASP, in r²SCAN+rVV10 without spin, then relaxed each glass's atoms and volume at 0 K. Springs kept the hot anions from pairing. So fast a quench leaves more disorder than a real glass has, and the composition may really crystallise or unmix.", "cell": "Number 1 of 6. One cell's values scatter about the glass's.", "atoms_in_the_cell": {"Ga": 7, "In": 29, "Mg": 5, "O": 59}, "structure": {"method": "A learned potential's quench, last relaxed in r²SCAN+rVV10 by our DFT code.", "cubic_cell_side_angstrom": 10.817, "positions_angstrom": {"Ga": [[9.4, 1.48, 0.62], [2.83, 4.98, 10.62], [10.03, 7.83, 7.75], [4.78, 4.85, 6.48], [9.36, 10.12, 9.51], [4.47, 8.96, 5.55], [0.78, 1.59, 9.33]], "In": [[2.49, 2.74, 6.52], [1.51, 10.58, 1.19], [6.81, 7.8, 0.48], [5.93, 1.68, 5.55], [9.71, 8.54, 1.1], [9.56, 7.9, 4.72], [2.12, 6.3, 6.17], [5.03, 2.42, 9.06], [8.45, 2.56, 8.62], [0.29, 4.7, 8.29], [1.8, 8.65, 4.08], [2.69, 0.81, 4.09], [4.44, 2.01, 1.74], [4.39, 5.36, 3.05], [10.56, 3.01, 5.31], [6.89, 9.79, 3.86], [4.39, 7.41, 8.82], [8.94, 10.76, 6.46], [6.21, 4.66, 0.37], [7.59, 5.69, 8.47], [7.46, 2.78, 2.97], [1.19, 3.24, 2.39], [8.05, 4.67, 5.55], [1.33, 6.38, 2.07], [3.86, 10.36, 9.99], [4.46, 8.47, 2.35], [1.54, 9.93, 7.33], [9.72, 0.41, 3.39], [6.26, 10.06, 7.88]], "Mg": [[8.85, 5.44, 2.64], [6.88, 7.41, 5.83], [1.41, 7.6, 9.82], [6.89, 0.02, 0.48], [9.9, 4.58, 0.25]], "O": [[1.54, 2.93, 8.36], [2.7, 4.68, 1.77], [2.68, 8.36, 6.01], [10.29, 2.62, 10.24], [2.4, 0.66, 6.21], [6.5, 3.53, 4.76], [1.1, 4.44, 6.27], [10.44, 1.92, 2.16], [10.73, 4.91, 2.06], [10.36, 10.62, 0.44], [4.64, 1.57, 3.8], [9.31, 3.59, 6.94], [6.46, 5.55, 6.67], [8.08, 4.1, 1.29], [1.65, 2.7, 4.41], [4.23, 3.82, 10.41], [8.18, 6.38, 4.32], [8.69, 6.8, 7.04], [0.78, 6.72, 7.83], [8.63, 6.78, 1.17], [5.28, 1.15, 0.09], [4.55, 3.03, 6.91], [7.7, 0.88, 4.31], [6.24, 9.47, 1.89], [10.3, 0.96, 5.34], [2.45, 1.6, 2.0], [3.01, 7.13, 3.05], [10.63, 9.01, 6.37], [5.41, 8.2, 7.1], [7.36, 1.29, 7.21], [9.18, 9.23, 3.06], [2.11, 0.75, 10.2], [6.23, 6.36, 9.83], [5.59, 8.02, 4.33], [8.31, 9.56, 8.05], [10.39, 8.48, 9.43], [0.99, 10.38, 3.28], [1.01, 5.16, 10.29], [6.74, 3.66, 9.2], [9.25, 4.84, 9.27], [8.0, 9.07, 5.47], [5.6, 10.45, 5.78], [2.63, 8.96, 8.82], [3.75, 5.2, 5.0], [3.37, 9.71, 1.09], [4.66, 0.56, 8.32], [5.52, 3.73, 2.16], [3.18, 6.76, 10.39], [5.55, 9.05, 9.79], [8.13, 9.33, 10.81], [8.28, 0.93, 9.91], [0.92, 8.12, 1.04], [9.16, 3.78, 3.98], [5.49, 6.52, 1.66], [10.67, 0.32, 8.3], [3.6, 9.72, 3.96], [7.94, 1.14, 1.74], [0.58, 6.98, 4.24], [3.64, 5.77, 7.63]]}}, "density": {"method": "The volume that VASP's r²SCAN+rVV10 gave after the learned potential's quench.", "known_error": "It was 4% from the measured density (root mean square) in 45 oxide glasses and dense films.", "g_per_cm3": 6.41}, "thermal_conductivity": {"method": "Calculated by the harmonic theory of Allen and Feldman, in r²SCAN+rVV10 without spin, by our plane-wave PAW DFT code. That relaxed the cell's atoms again at its volume, to 0.003 eV/Å, and found its force constants by perturbation theory, at 500 eV and Γ. They were interpolated to 4×4×4 wavevectors, with the long-ranged forces of the Born charges. A mode's diffusivity sums its couplings to the others by the heat flux, and we gave that sum's delta function a Gaussian's standard deviation of 1.1 meV, which is four spacings of the lower half of the modes. The modes have Bose–Einstein statistics, and the structure is frozen at every temperature. Anharmonicity, the long free paths of sound waves, any electrons' heat and a film's interfaces are left out.", "known_error": "It usually reads low, and it failed its check on films. For about 55 bulk oxide glasses at room temperature, it gave a median 0.8 of the measured value, and 0.65 to 1.1 for eight in ten. About a quarter of those were measured as diffusivities, which we multiplied by our own heat capacities. For 19 oxide and nitride films the median was 0.8 too, but that range was 0.5 to 1.6, and it predicted the changes between one laboratory's films no better than assuming none. In–Zn and In–Ga–Zn oxides read 0.45 to 0.75, and no oxide of Hf or Zr could be checked. Other temperatures are nearly unchecked, and the cold values can be much lower still, as Si₃N₄'s was at 100 K.", "at_300_k_w_per_m_k": 0.795, "along_x_y_and_z_at_300_k_w_per_m_k": [0.805, 0.805, 0.774], "by_temperature_w_per_m_k": {"100 K": 0.432, "150 K": 0.575, "200 K": 0.676, "250 K": 0.746, "300 K": 0.795, "400 K": 0.853, "500 K": 0.884, "600 K": 0.902}}, "dielectric_response": {"method": "Perturbation theory in r²SCAN+rVV10 by our DFT code, on a shifted 2×2×2 mesh, with the ions' part from the harmonic modes at Γ. One soft mode can dominate that part in a cell.", "known_error": "These weren't themselves checked against measurements. In 356 oxide cells both constants were a median 2% above those of a method in VASP, whose static constant erred by about 25% against measured oxides. That one was 1.6 to 1.8 times too high for five of nine films with much La or Zr, and only 0.4 to 0.6 of the four highest measured constants, those of Nb₂O₅, SrTa₂O₆, LaLuO₃ and a bismuth borate.", "electronic_dielectric_constant": 4.31, "static_dielectric_constant": 18.2, "mean_born_charges_e": {"Ga": 2.94, "In": 3.24, "Mg": 2.14, "O": -2.12}}, "notes_on_the_results": {"remarks": ["4 of the 6 melts showed Bragg peaks at first, and ended amorphous only when cooled again, faster."]}, "run_times": ["r²SCAN+rVV10 relaxation, perturbation theory with a field and Allen–Feldman sums in our DFT code (100 atoms): 692 s on 16 vCPUs (AMD EPYC)."]}